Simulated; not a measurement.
{"material": "TiCu₂Al on Si(110)", "family": "metallic compounds on silicon and germanium", "design": {"semiconductor": "Si", "face": "(110)", "contact": "TiCu2Al"}, "name": "TiCu₂Al on Si(110)", "semiconductor": "Si", "semiconductor_face": "(110)", "contact": "TiCu2Al", "contact_structure": "relaxed from COD 1541231", "contact_space_group": "Fm-3m", "spin": "none, so any magnetic order is left out", "terminating_element": null, "segregated_element": null, "method": "Periodic cells of alternating semiconductor and contact, each with two interfaces and its own orientation of the contact, which takes the strain. The learned potential PET-MAD chose each cell's endings and arrangement. Our DFT code then relaxed all but the semiconductor's middle in r²SCAN (PAW, 480 eV). A barrier joins r²SCAN's Fermi level to the bulk's HSE06 band edges through the electrostatic potential in that middle, with spin–orbit coupling in the valence edge. It and the interface energy are means of the cell's two interfaces. The interface energy is against the bulk semiconductor and the strained contact, whose strain energy is the learned potential's, at the chemical potentials given, and against the pure element for any added atoms. A relaxation has settled once its forces are under 0.12 eV/Å and the next step promises under 0.03 eV, or once they are under 0.35 eV/Å and two steps have gained under 0.03 eV.", "check_against_measurements": {"summary": "This method failed its comparison with measurements on such contacts. Against published barriers of 12 compound contacts on Si and Ge, half of them sputtered nitrides and most with one reading, it was 0.30 eV off (root mean square). The difference between two contacts was 0.36 eV off, which is worse than the 0.26 eV of predicting none, and had the right sign in only 7 of 18 pairs that differ by 0.2 eV or more. Three of the nitrides, including the worst miss, had an amorphous layer at the interface, which the calculation lacks, but it fails without them too. SiGe and interface energies are unchecked. So these values are this method's, and aren't known to be a real contact's.", "properties": {}}, "notes": ["every interface is clean and at 0 K; the search lets the outer 3 to 4 Å of each crystal mix, which for a reactive metal can take up most or all of the contact, as that may be only 11 Å thick", "the search is short and can miss the lowest arrangement, and the barriers have no image lowering or band bending", "the k-mesh is shifted to leave out the zone's centre, so states at a band's very edge aren't sampled; a negative barrier means that the Fermi level lies in the band, and its size is rough", "VASP supplied the band edges' small steps from the k-mesh to the true extrema, and the spin–orbit shift"], "caution": "Some of these results are doubtful; see the notes after them.", "electron_barrier_eV": 0.39, "hole_barrier_eV": 0.73, "hse06_band_gap_eV": 1.12, "interface_energy_J_per_m2": 0.95, "values_are": "means over the cells", "cells_without_a_result": 0, "barrier_standard_error_eV": 0.08, "barrier_standard_error_is": "from the 0.14 eV by which such a contact's cells usually scatter", "chemical_potentials_against_the_elements_eV": {"Si": 0.0, "Ti": -0.46, "Cu": -0.23, "Al": -0.46}, "cells": [{"contact_face": "(100)", "contact_strains_percent": [1.7, -4.1], "area_angstrom2": 104.6, "formula": "Al30Cu49Si130Ti33", "electron_barrier_eV": 0.36, "hole_barrier_eV": 0.76, "interface_energy_J_per_m2": 1.09, "k_mesh": [4, 2, 1], "largest_force_eV_per_angstrom": 0.201, "relaxation_settled": true, "thickest_mixed_layer_angstrom": 0.4, "contact_atoms": 112, "contact_atoms_over_3.6_angstrom_from_the_semiconductors": 71, "structure_from_the_learned_potential": {"lattice_angstrom": [[-7.693, 5.44, 0.0], [-3.846, -10.879, 0.0], [0.259, -5.584, 39.487]], "species": ["Al", "Al", "Al", "Ti", "Ti", "Al", "Ti", "Al", "Ti", "Al", "Ti", "Ti", "Cu", "Cu", "Cu", "Cu", "Cu", "Cu", "Cu", "Cu", "Cu", "Cu", "Cu", "Cu", "Al", "Ti", "Al", "Al", "Al", "Al", "Ti", "Al", "Ti", "Ti", "Ti", "Ti", "Si", "Si", "Si", "Si", "Si", "Ti", "Si", "Ti", "Si", "Si", "Si", "Si", "Si", "Si", "Si", "Si", "Si", "Si", "Si", "Si", "Si", "Si", "Si", "Si", "Si", "Si", "Si", "Si", "Si", "Si", "Si", "Si", "Si", "Si", "Si", "Si", "Si", "Si", "Si", "Si", "Si", "Si", "Si", "Si", "Si", "Si", "Si", "Si", "Si", "Si", "Si", "Si", "Si", "Si", "Si", "Si", "Si", "Si", "Si", "Si", "Si", "Si", "Si", "Si", "Si", "Si", "Si", "Si", "Si", "Si", "Si", "Si", "Si", "Si", "Si", "Si", "Si", "Si", "Si", "Si", "Si", "Si", "Si", "Si", "Si", "Si", "Si", "Si", "Si", "Si", "Si", "Si", "Si", "Si", "Si", "Si", "Si", "Si", "Si", "Si", "Si", "Si", "Si", "Si", "Si", "Si", "Si", "Si", "Si", "Si", "Si", "Si", "Si", "Si", "Si", "Si", "Si", "Si", "Si", "Si", "Si", "Si", "Si", "Si", "Si", "Si", "Si", "Si", "Si", "Si", "Ti", "Si", "Si", "Cu", "Ti", "Ti", "Ti", "Ti", "Al", "Al", "Al", "Ti", "Ti", "Al", "Al", "Al", "Cu", "Cu", "Cu", "Cu", "Cu", "Cu", "Cu", "Cu", "Cu", "Cu", "Cu", "Cu", "Al", "Al", "Ti", "Ti", "Ti", "Ti", "Ti", "Al", "Al", "Ti", "Al", "Al", "Cu", "Cu", "Cu", "Cu", "Cu", "Cu", "Cu", "Cu", "Cu", "Cu", "Cu", "Cu", "Ti", "Ti", "Ti", "Ti", "Ti", "Ti", "Al", "Al", "Al", "Al", "Al", "Al", "Cu", "Cu", "Cu", "Cu", "Cu", "Cu", "Cu", "Cu", "Cu", "Cu", "Cu", "Cu"], "cartesian_positions_angstrom": [[-2.186, 0.81, -16.732], [-4.11, -4.612, -16.706], [-9.856, -2.812, -16.687], [-5.08, -7.321, -16.718], [-10.818, -5.527, -16.696], [-7.91, -6.444, -16.672], [-3.138, -1.924, -16.687], [-7.921, 2.604, -16.655], [-5.079, 1.705, -16.677], [-6.015, -1.004, -16.644], [-6.95, -3.751, -16.666], [-8.852, -0.107, -16.654], [-3.156, -6.367, -15.266], [-1.248, -0.956, -15.245], [-4.17, -9.171, -15.231], [-5.997, 3.557, -15.211], [-4.064, -0.098, -15.21], [-2.175, -3.736, -15.203], [-6.98, -8.318, -15.197], [-8.881, -4.633, -15.18], [-5.035, -2.856, -15.163], [-7.881, -1.947, -15.145], [-5.971, -5.516, -15.071], [-6.955, 0.79, -15.024], [-5.068, -7.374, -13.778], [-9.934, -2.741, -13.725], [-10.79, -5.428, -13.727], [-5.024, 1.695, -13.68], [-8.869, -0.116, -13.641], [-7.06, -3.832, -13.618], [-7.948, 2.778, -13.603], [-3.12, -1.896, -13.617], [-7.966, -6.508, -13.586], [-5.956, -1.12, -13.487], [-4.009, -4.632, -13.477], [-2.117, 0.788, -13.49], [-1.978, -3.691, -12.038], [-4.16, -0.072, -11.993], [-6.09, 3.367, -11.964], [-0.788, -0.794, -11.86], [-5.509, -3.035, -11.808], [-7.043, 0.938, -11.794], [-3.607, -6.704, -11.746], [-5.901, -5.591, -11.681], [-7.651, -1.545, -11.58], [-5.845, -8.291, -11.532], [-9.542, -2.892, -11.343], [-7.845, -7.078, -11.04], [-1.879, -4.182, -9.725], [-5.647, 1.662, -9.762], [-0.067, -0.069, -9.691], [-3.826, 0.171, -9.669], [-3.822, -5.536, -9.644], [-5.682, -4.011, -9.63], [-7.598, -0.064, -9.575], [-5.704, -9.465, -9.506], [-9.658, -4.19, -9.478], [-7.645, -5.392, -9.464], [-1.934, -2.742, -7.805], [-3.836, -1.322, -7.806], [-7.725, 4.066, -7.739], [-5.77, 2.786, -7.703], [-3.844, -6.804, -7.666], [-5.735, -2.699, -7.689], [-9.634, -2.739, -7.64], [-7.683, -1.393, -7.67], [-5.756, -8.136, -7.608], [-7.659, -6.778, -7.582], [-5.745, -4.077, -5.766], [-5.762, 1.369, -5.803], [-1.922, -4.056, -5.812], [-5.77, -9.54, -5.742], [-9.624, -4.094, -5.734], [-3.848, -0.016, -5.805], [-7.682, -5.405, -5.713], [-0.011, -0.019, -5.787], [-3.826, -5.43, -5.764], [-7.689, 0.013, -5.772], [-3.846, -1.36, -3.846], [-7.693, -6.8, -3.846], [-7.693, 4.08, -3.846], [-3.846, -6.8, -3.846], [-7.693, -1.36, -3.846], [-5.77, -8.159, -3.846], [-5.77, -2.72, -3.846], [-9.616, -2.72, -3.846], [-1.923, -2.72, -3.846], [-5.77, 2.72, -3.846], [-5.77, -9.519, -1.923], [-5.77, -4.08, -1.923], [-9.616, -4.08, -1.923], [-1.923, -4.08, -1.923], [-5.77, 1.36, -1.923], [-3.846, -5.44, -1.923], [-3.846, 0.0, -1.923], [-7.693, 0.0, -1.923], [0.0, 0.0, -1.923], [-7.693, -5.44, -1.923], [-3.846, -6.8, 0.0], [-3.846, -1.36, 0.0], [-7.693, -1.36, 0.0], [-7.693, 4.08, 0.0], [-7.693, -6.8, 0.0], [-1.923, -2.72, 0.0], [-5.77, -8.159, 0.0], [-5.77, 2.72, 0.0], [-9.616, -2.72, 0.0], [-5.77, -2.72, 0.0], [-1.923, -4.08, 1.923], [-5.77, -9.519, 1.923], [-5.77, 1.36, 1.923], [-9.616, -4.08, 1.923], [-5.77, -4.08, 1.923], [0.0, 0.0, 1.923], [-3.846, -5.44, 1.923], [-7.693, -5.44, 1.923], [-7.693, 0.0, 1.923], [-3.846, 0.0, 1.923], [-7.693, 4.08, 3.846], [-3.846, -6.8, 3.846], [-7.693, -6.8, 3.846], [-7.693, -1.36, 3.846], [-3.846, -1.36, 3.846], [-9.616, -2.72, 3.846], [-1.923, -2.72, 3.846], [-5.77, -2.72, 3.846], [-5.77, 2.72, 3.846], [-5.77, -8.159, 3.846], [-9.619, -4.059, 5.819], [-1.939, -4.098, 5.757], [-5.775, -4.085, 5.781], [-5.783, 1.329, 5.716], [-5.749, -9.507, 5.777], [-7.719, -0.016, 5.778], [0.009, 0.011, 5.759], [-3.838, 0.026, 5.718], [-7.698, -5.441, 5.785], [-3.853, -5.464, 5.821], [-3.84, -1.364, 7.582], [-5.786, 2.711, 7.584], [-7.696, 4.056, 7.643], [-5.809, -2.663, 7.67], [-7.666, -6.864, 7.674], [-1.931, -2.712, 7.645], [-7.751, -1.353, 7.734], [-5.724, -8.173, 7.734], [-9.632, -2.749, 7.823], [-3.845, -6.774, 7.826], [-3.822, 0.052, 9.423], [-5.808, 1.286, 9.423], [-5.817, -3.961, 9.606], [-7.671, -5.565, 9.613], [-7.666, 5.32, 9.609], [-5.69, -9.564, 9.639], [-7.791, 0.025, 9.648], [-1.969, -3.975, 9.615], [-9.599, -4.223, 9.72], [-3.888, -5.307, 9.735], [-3.906, -1.262, 11.286], [-5.702, 2.599, 11.285], [-7.624, 4.073, 11.635], [-5.91, -2.4, 11.632], [-1.983, -2.733, 11.641], [-7.544, -7.142, 11.632], [-8.021, -0.92, 11.8], [-5.429, -8.644, 11.799], [-6.69, -4.787, 11.872], [-9.483, -3.869, 12.068], [-3.946, -5.68, 12.086], [-4.796, 0.67, 12.448], [-1.869, -4.771, 13.494], [-3.861, -10.22, 13.494], [-7.669, -2.79, 13.542], [-5.765, -6.775, 13.544], [-2.872, -7.496, 13.644], [-8.634, -5.671, 13.699], [-4.791, -3.876, 13.704], [-3.731, -1.262, 13.769], [-5.855, 2.594, 13.771], [-2.876, 1.471, 13.82], [-6.713, -0.144, 13.816], [-0.944, -2.053, 13.873], [-6.711, -4.778, 15.049], [-3.8, -5.689, 15.237], [-9.623, -3.861, 15.237], [-4.793, 0.662, 15.249], [-7.668, -7.514, 15.24], [-8.703, -1.118, 15.253], [-5.762, -2.038, 15.241], [-4.724, -8.438, 15.256], [-1.813, -0.216, 15.268], [-7.768, 1.546, 15.269], [-2.843, -3.096, 15.299], [-6.735, 4.428, 15.296], [-5.758, -6.576, 16.698], [-7.669, -2.976, 16.697], [-8.596, -5.663, 16.719], [-4.829, -3.889, 16.722], [-2.86, 1.57, 16.746], [-6.722, -0.243, 16.745], [-2.866, -7.497, 16.759], [-3.814, -1.164, 16.743], [-5.77, 2.495, 16.739], [-0.944, -2.053, 16.79], [-3.821, -10.188, 16.803], [-1.911, -4.804, 16.802], [-4.798, 0.668, 18.235], [-2.896, -2.981, 18.241], [-8.62, -1.178, 18.242], [-6.717, -4.775, 18.264], [-4.802, -8.376, 18.24], [-6.679, 4.308, 18.241], [-3.859, -5.691, 18.272], [-9.562, -3.866, 18.271], [-7.678, -7.486, 18.25], [-1.915, -0.235, 18.294], [-7.663, 1.564, 18.285], [-5.763, -2.065, 18.251], [-7.668, -2.96, 19.783], [-5.761, -6.593, 19.772], [-3.815, -10.202, 19.777], [-5.746, 2.484, 19.78], [-3.846, -1.153, 19.763], [-1.912, -4.79, 19.776], [-2.878, 1.584, 19.763], [-0.941, -2.055, 19.77], [-6.711, -0.247, 19.782], [-4.8, -3.869, 19.775], [-2.864, -7.5, 19.783], [-8.631, -5.688, 19.784], [-5.748, -2.057, 21.295], [-3.856, -5.694, 21.283], [-9.572, -3.879, 21.3], [-7.658, -7.507, 21.299], [-1.923, -0.231, 21.228], [-7.678, 1.582, 21.276], [-4.812, -8.388, 21.308], [-6.695, 4.306, 21.324], [-4.775, 0.666, 21.311], [-2.896, -2.964, 21.297], [-8.634, -1.168, 21.326], [-6.715, -4.786, 21.291]]}, "structure_relaxed_in_r2scan": {"lattice_angstrom": [[-7.693, 5.44, 0.0], [-3.846, -10.879, 0.0], [0.266, -5.579, 39.575]], "species": ["Al", "Al", "Al", "Ti", "Ti", "Al", "Ti", "Al", "Ti", "Al", "Ti", "Ti", "Cu", "Cu", "Cu", "Cu", "Cu", "Cu", "Cu", "Cu", "Cu", "Cu", "Cu", "Cu", "Al", "Ti", "Al", "Al", "Al", "Al", "Ti", "Al", "Ti", "Ti", "Ti", "Ti", "Si", "Si", "Si", "Si", "Si", "Ti", "Si", "Ti", "Si", "Si", "Si", "Si", "Si", "Si", "Si", "Si", "Si", "Si", "Si", "Si", "Si", "Si", "Si", "Si", "Si", "Si", "Si", "Si", "Si", "Si", "Si", "Si", "Si", "Si", "Si", "Si", "Si", "Si", "Si", "Si", "Si", "Si", "Si", "Si", "Si", "Si", "Si", "Si", "Si", "Si", "Si", "Si", "Si", "Si", "Si", "Si", "Si", "Si", "Si", "Si", "Si", "Si", "Si", "Si", "Si", "Si", "Si", "Si", "Si", "Si", "Si", "Si", "Si", "Si", "Si", "Si", "Si", "Si", "Si", "Si", "Si", "Si", "Si", "Si", "Si", "Si", "Si", "Si", "Si", "Si", "Si", "Si", "Si", "Si", "Si", "Si", "Si", "Si", "Si", "Si", "Si", "Si", "Si", "Si", "Si", "Si", "Si", "Si", "Si", "Si", "Si", "Si", "Si", "Si", "Si", "Si", "Si", "Si", "Si", "Si", "Si", "Si", "Si", "Si", "Si", "Si", "Si", "Si", "Si", "Si", "Ti", "Si", "Si", "Cu", "Ti", "Ti", "Ti", "Ti", "Al", "Al", "Al", "Ti", "Ti", "Al", "Al", "Al", "Cu", "Cu", "Cu", "Cu", "Cu", "Cu", "Cu", "Cu", "Cu", "Cu", "Cu", "Cu", "Al", "Al", "Ti", "Ti", "Ti", "Ti", "Ti", "Al", "Al", "Ti", "Al", "Al", "Cu", "Cu", "Cu", "Cu", "Cu", "Cu", "Cu", "Cu", "Cu", "Cu", "Cu", "Cu", "Ti", "Ti", "Ti", "Ti", "Ti", "Ti", "Al", "Al", "Al", "Al", "Al", "Al", "Cu", "Cu", "Cu", "Cu", "Cu", "Cu", "Cu", "Cu", "Cu", "Cu", "Cu", "Cu"], "cartesian_positions_angstrom": [[-2.189, 0.834, -16.721], [-4.141, -4.612, -16.716], [-9.85, -2.812, -16.674], [-5.089, -7.326, -16.733], [-10.818, -5.517, -16.708], [-7.938, -6.434, -16.661], [-3.153, -1.915, -16.689], [-7.925, 2.6, -16.655], [-5.105, 1.727, -16.698], [-6.025, -0.998, -16.651], [-6.976, -3.736, -16.698], [-8.854, -0.125, -16.643], [-3.188, -6.364, -15.276], [-1.224, -0.947, -15.263], [-4.141, -9.15, -15.217], [-6.032, 3.55, -15.165], [-4.097, -0.067, -15.24], [-2.202, -3.754, -15.23], [-7.018, -8.284, -15.184], [-8.884, -4.627, -15.145], [-5.072, -2.867, -15.157], [-7.857, -1.949, -15.129], [-6.02, -5.514, -15.073], [-6.933, 0.795, -15.012], [-5.099, -7.357, -13.777], [-9.917, -2.668, -13.676], [-10.781, -5.404, -13.683], [-5.003, 1.679, -13.657], [-8.867, -0.084, -13.65], [-7.083, -3.835, -13.582], [-8.05, 2.751, -13.627], [-3.12, -1.886, -13.69], [-8.01, -6.495, -13.489], [-5.9, -1.113, -13.465], [-4.012, -4.644, -13.493], [-2.094, 0.799, -13.505], [-2.048, -3.699, -12.007], [-4.053, -0.102, -11.996], [-6.157, 3.386, -12.075], [-0.838, -0.805, -11.888], [-5.445, -3.072, -11.844], [-7.028, 0.93, -11.721], [-3.642, -6.685, -11.736], [-5.98, -5.647, -11.651], [-7.774, -1.524, -11.737], [-5.802, -8.355, -11.528], [-9.592, -2.938, -11.326], [-7.873, -7.213, -10.977], [-1.928, -4.183, -9.685], [-5.461, 1.896, -9.87], [-0.056, -0.124, -9.692], [-3.81, 0.171, -9.661], [-3.841, -5.56, -9.628], [-5.713, -4.03, -9.648], [-7.74, -0.177, -9.645], [-5.662, -9.495, -9.482], [-9.66, -4.236, -9.451], [-7.651, -5.425, -9.445], [-1.954, -2.741, -7.788], [-3.856, -1.315, -7.795], [-7.722, 4.037, -7.729], [-5.752, 2.769, -7.709], [-3.857, -6.821, -7.652], [-5.746, -2.712, -7.701], [-9.654, -2.767, -7.633], [-7.716, -1.433, -7.692], [-5.769, -8.15, -7.597], [-7.672, -6.775, -7.551], [-5.737, -4.07, -5.769], [-5.763, 1.352, -5.806], [-1.926, -4.057, -5.809], [-5.776, -9.547, -5.734], [-9.639, -4.108, -5.726], [-3.849, -0.025, -5.798], [-7.672, -5.391, -5.702], [-0.021, -0.034, -5.791], [-3.824, -5.432, -5.762], [-7.697, -0.002, -5.797], [-3.846, -1.36, -3.846], [-7.693, -6.8, -3.846], [-7.693, 4.08, -3.846], [-3.846, -6.8, -3.846], [-7.693, -1.36, -3.846], [-5.77, -8.159, -3.846], [-5.77, -2.72, -3.846], [-9.616, -2.72, -3.846], [-1.923, -2.72, -3.846], [-5.77, 2.72, -3.846], [-5.77, -9.519, -1.923], [-5.77, -4.08, -1.923], [-9.616, -4.08, -1.923], [-1.923, -4.08, -1.923], [-5.77, 1.36, -1.923], [-3.846, -5.44, -1.923], [-3.846, 0.0, -1.923], [-7.693, 0.0, -1.923], [0.0, 0.0, -1.923], [-7.693, -5.44, -1.923], [-3.846, -6.8, 0.0], [-3.846, -1.36, 0.0], [-7.693, -1.36, 0.0], [-7.693, 4.08, 0.0], [-7.693, -6.8, 0.0], [-1.923, -2.72, 0.0], [-5.77, -8.159, 0.0], [-5.77, 2.72, 0.0], [-9.616, -2.72, 0.0], [-5.77, -2.72, 0.0], [-1.923, -4.08, 1.923], [-5.77, -9.519, 1.923], [-5.77, 1.36, 1.923], [-9.616, -4.08, 1.923], [-5.77, -4.08, 1.923], [0.0, 0.0, 1.923], [-3.846, -5.44, 1.923], [-7.693, -5.44, 1.923], [-7.693, 0.0, 1.923], [-3.846, 0.0, 1.923], [-7.693, 4.08, 3.846], [-3.846, -6.8, 3.846], [-7.693, -6.8, 3.846], [-7.693, -1.36, 3.846], [-3.846, -1.36, 3.846], [-9.616, -2.72, 3.846], [-1.923, -2.72, 3.846], [-5.77, -2.72, 3.846], [-5.77, 2.72, 3.846], [-5.77, -8.159, 3.846], [-9.614, -4.06, 5.811], [-1.93, -4.089, 5.757], [-5.765, -4.085, 5.787], [-5.773, 1.344, 5.728], [-5.748, -9.51, 5.778], [-7.708, -0.007, 5.777], [0.013, 0.011, 5.756], [-3.836, 0.018, 5.727], [-7.688, -5.437, 5.79], [-3.84, -5.462, 5.814], [-3.835, -1.369, 7.6], [-5.768, 2.731, 7.602], [-7.689, 4.072, 7.649], [-5.806, -2.674, 7.689], [-7.642, -6.844, 7.693], [-1.916, -2.712, 7.652], [-7.734, -1.34, 7.728], [-5.716, -8.178, 7.731], [-9.614, -2.739, 7.797], [-3.836, -6.779, 7.802], [-3.809, 0.058, 9.432], [-5.794, 1.302, 9.432], [-5.769, -3.941, 9.657], [-7.686, -5.572, 9.659], [-7.657, 5.358, 9.595], [-5.694, -9.534, 9.66], [-7.754, 0.011, 9.659], [-1.943, -3.996, 9.603], [-9.589, -4.171, 9.713], [-3.863, -5.342, 9.717], [-3.899, -1.276, 11.284], [-5.708, 2.636, 11.284], [-7.657, 4.124, 11.618], [-5.891, -2.397, 11.714], [-1.946, -2.754, 11.622], [-7.562, -7.123, 11.715], [-8.089, -0.858, 11.846], [-5.36, -8.67, 11.847], [-6.716, -4.764, 11.895], [-9.551, -3.84, 12.079], [-3.893, -5.688, 12.082], [-4.797, 0.679, 12.456], [-1.855, -4.772, 13.507], [-3.892, -10.193, 13.507], [-7.714, -2.766, 13.553], [-5.728, -6.766, 13.554], [-2.874, -7.481, 13.722], [-8.656, -5.646, 13.718], [-4.78, -3.882, 13.72], [-3.737, -1.266, 13.751], [-5.852, 2.62, 13.752], [-2.888, 1.472, 13.842], [-6.707, -0.123, 13.839], [-0.95, -2.044, 13.882], [-6.718, -4.765, 15.034], [-3.813, -5.67, 15.282], [-9.625, -3.857, 15.278], [-4.799, 0.674, 15.27], [-7.678, -7.51, 15.241], [-8.694, -1.109, 15.283], [-5.758, -2.018, 15.239], [-4.747, -8.416, 15.285], [-1.834, -0.22, 15.282], [-7.758, 1.57, 15.281], [-2.85, -3.09, 15.318], [-6.744, 4.444, 15.312], [-5.774, -6.556, 16.711], [-7.666, -2.972, 16.707], [-8.597, -5.669, 16.744], [-4.845, -3.859, 16.748], [-2.862, 1.578, 16.786], [-6.73, -0.228, 16.792], [-2.873, -7.484, 16.791], [-3.823, -1.153, 16.754], [-5.77, 2.505, 16.75], [-0.949, -2.046, 16.819], [-3.838, -10.178, 16.828], [-1.906, -4.791, 16.83], [-4.798, 0.68, 18.262], [-2.9, -2.968, 18.264], [-8.629, -1.179, 18.266], [-6.726, -4.761, 18.296], [-4.806, -8.357, 18.268], [-6.688, 4.318, 18.258], [-3.867, -5.678, 18.284], [-9.564, -3.856, 18.286], [-7.676, -7.474, 18.293], [-1.918, -0.236, 18.336], [-7.67, 1.588, 18.332], [-5.774, -2.055, 18.298], [-7.678, -2.95, 19.846], [-5.761, -6.576, 19.827], [-3.819, -10.198, 19.833], [-5.748, 2.495, 19.83], [-3.852, -1.139, 19.818], [-1.918, -4.779, 19.829], [-2.877, 1.594, 19.813], [-0.945, -2.045, 19.83], [-6.723, -0.233, 19.83], [-4.8, -3.866, 19.828], [-2.866, -7.492, 19.838], [-8.644, -5.669, 19.835], [-5.756, -2.035, 21.347], [-3.851, -5.678, 21.373], [-9.582, -3.879, 21.395], [-7.667, -7.487, 21.35], [-1.934, -0.226, 21.297], [-7.677, 1.592, 21.339], [-4.808, -8.373, 21.381], [-6.689, 4.316, 21.418], [-4.785, 0.676, 21.373], [-2.903, -2.953, 21.375], [-8.641, -1.155, 21.419], [-6.73, -4.78, 21.369]]}}, {"contact_face": "(111)", "contact_strains_percent": [5.0, 2.9], "area_angstrom2": 83.7, "formula": "Al20Cu44Si111Ti27", "electron_barrier_eV": 0.43, "hole_barrier_eV": 0.69, "interface_energy_J_per_m2": 0.86, "k_mesh": [4, 4, 1], "largest_force_eV_per_angstrom": 0.087, "relaxation_settled": true, "thickest_mixed_layer_angstrom": 1.7, "contact_atoms": 91, "contact_atoms_over_3.6_angstrom_from_the_semiconductors": 57, "structure_from_the_learned_potential": {"lattice_angstrom": [[-7.693, 0.0, 0.0], [-3.846, -10.879, 0.0], [0.966, 2.939, 41.594]], "species": ["Al", "Al", "Al", "Al", "Al", "Cu", "Cu", "Cu", "Cu", "Cu", "Ti", "Ti", "Ti", "Ti", "Ti", "Cu", "Cu", "Cu", "Cu", "Si", "Si", "Si", "Si", "Si", "Si", "Si", "Si", "Ti", "Ti", "Si", "Si", "Si", "Si", "Si", "Si", "Si", "Si", "Si", "Si", "Si", "Si", "Si", "Si", "Si", "Si", "Si", "Si", "Si", "Si", "Si", "Si", "Si", "Si", "Si", "Si", "Si", "Si", "Si", "Si", "Si", "Si", "Si", "Si", "Si", "Si", "Si", "Si", "Si", "Si", "Si", "Si", "Si", "Si", "Si", "Si", "Si", "Si", "Si", "Si", "Si", "Si", "Si", "Si", "Si", "Si", "Si", "Si", "Si", "Si", "Si", "Si", "Si", "Si", "Si", "Si", "Si", "Si", "Si", "Si", "Si", "Si", "Si", "Si", "Si", "Si", "Si", "Si", "Si", "Si", "Si", "Si", "Si", "Si", "Si", "Si", "Si", "Si", "Si", "Si", "Si", "Si", "Si", "Si", "Si", "Si", "Si", "Si", "Si", "Si", "Si", "Ti", "Si", "Ti", "Ti", "Si", "Ti", "Ti", "Cu", "Cu", "Cu", "Cu", "Cu", "Al", "Al", "Al", "Al", "Al", "Cu", "Cu", "Cu", "Cu", "Cu", "Ti", "Ti", "Ti", "Ti", "Ti", "Cu", "Cu", "Cu", "Cu", "Cu", "Al", "Al", "Al", "Al", "Al", "Cu", "Cu", "Cu", "Cu", "Cu", "Ti", "Ti", "Ti", "Ti", "Ti", "Cu", "Cu", "Cu", "Cu", "Cu", "Al", "Al", "Al", "Al", "Al", "Cu", "Cu", "Cu", "Cu", "Cu", "Ti", "Ti", "Ti", "Ti", "Ti", "Cu", "Cu", "Cu", "Cu", "Cu"], "cartesian_positions_angstrom": [[-7.933, -0.9, -17.429], [-4.24, -7.5, -17.37], [-4.265, -3.176, -17.34], [-7.967, -5.379, -17.342], [-8.018, -9.718, -17.327], [-6.66, -7.745, -16.72], [-6.846, -3.139, -16.611], [-10.521, -9.52, -16.593], [-3.189, -1.077, -16.465], [-2.494, -4.593, -16.132], [-9.565, -7.228, -15.8], [-5.363, -5.297, -15.759], [-5.293, -10.099, -15.621], [-5.849, -0.816, -15.404], [-1.112, -2.077, -15.125], [-7.924, -4.752, -14.877], [-3.868, -2.983, -14.792], [-4.43, -7.703, -14.791], [-7.92, -9.288, -14.784], [-7.053, -6.982, -14.643], [-6.248, -3.16, -14.25], [-3.468, -0.64, -14.069], [-10.185, -9.195, -14.045], [-3.578, -5.57, -13.985], [-0.08, -0.164, -13.549], [-1.877, -3.982, -13.504], [-5.829, -9.212, -13.44], [-9.153, -6.756, -13.303], [-6.012, -5.482, -12.938], [-3.804, -1.41, -11.771], [-5.794, -2.781, -11.779], [-3.808, -6.644, -11.65], [-7.692, -1.366, -11.538], [-1.898, -2.749, -11.511], [-9.666, -8.267, -11.508], [-5.709, -8.095, -11.426], [-7.665, -6.788, -11.298], [-3.827, -0.026, -9.777], [-5.761, -4.042, -9.706], [-3.836, -5.403, -9.637], [-7.695, -0.038, -9.596], [-9.619, -9.575, -9.597], [-5.746, -9.538, -9.581], [-1.917, -4.064, -9.571], [-7.684, -5.385, -9.481], [-3.842, -1.33, -7.764], [-5.752, -2.706, -7.739], [-3.846, -6.797, -7.721], [-9.605, -8.149, -7.698], [-5.765, -8.166, -7.669], [-1.933, -2.701, -7.67], [-7.686, -1.375, -7.672], [-7.676, -6.796, -7.623], [-9.614, -9.517, -5.773], [-5.764, -9.53, -5.757], [-5.754, -4.067, -5.793], [-1.931, -4.077, -5.762], [-7.687, -5.417, -5.736], [-3.846, -5.446, -5.779], [-3.848, -0.002, -5.796], [0.008, -0.001, -5.762], [-7.693, -6.8, -3.846], [-3.846, -6.8, -3.846], [-3.846, -1.36, -3.846], [-7.693, -1.36, -3.846], [-5.77, -2.72, -3.846], [-1.923, -2.72, -3.846], [-5.77, -8.159, -3.846], [-9.616, -8.159, -3.846], [-5.77, -4.08, -1.923], [-1.923, -4.08, -1.923], [-5.77, -9.519, -1.923], [-9.616, -9.519, -1.923], [-3.846, 0.0, -1.923], [0.0, 0.0, -1.923], [-3.846, -5.44, -1.923], [-7.693, -5.44, -1.923], [-3.846, -1.36, 0.0], [-7.693, -1.36, 0.0], [-3.846, -6.8, 0.0], [-7.693, -6.8, 0.0], [-5.77, -8.159, 0.0], [-9.616, -8.159, 0.0], [-1.923, -2.72, 0.0], [-5.77, -2.72, 0.0], [-5.77, -9.519, 1.923], [-9.616, -9.519, 1.923], [-1.923, -4.08, 1.923], [-5.77, -4.08, 1.923], [-3.846, -5.44, 1.923], [-7.693, -5.44, 1.923], [0.0, 0.0, 1.923], [-3.846, 0.0, 1.923], [-3.846, -6.8, 3.846], [-7.693, -6.8, 3.846], [-7.693, -1.36, 3.846], [-3.846, -1.36, 3.846], [-1.923, -2.72, 3.846], [-5.77, -2.72, 3.846], [-9.616, -8.159, 3.846], [-5.77, -8.159, 3.846], [-1.93, -4.075, 5.806], [-5.779, -4.104, 5.73], [-9.604, -9.532, 5.764], [-5.778, -9.497, 5.799], [-0.017, 0.007, 5.772], [-3.829, -0.0, 5.765], [-7.706, -5.44, 5.778], [-3.846, -5.44, 5.75], [-3.838, -6.827, 7.64], [-5.806, -2.724, 7.607], [-3.875, -1.411, 7.65], [-9.59, -8.132, 7.664], [-7.721, -1.377, 7.678], [-7.66, -6.755, 7.74], [-5.777, -8.162, 7.76], [-1.944, -2.757, 7.784], [-3.929, -10.827, 9.537], [-9.651, -9.538, 9.544], [-3.85, -5.526, 9.566], [-3.942, -0.073, 9.576], [-5.581, -3.935, 9.589], [-7.661, -5.392, 9.692], [-5.821, -9.411, 9.82], [-1.868, -3.919, 9.882], [-4.496, -2.1, 10.969], [-4.289, -7.324, 11.173], [-8.016, -1.406, 11.391], [-9.725, -8.214, 11.477], [-2.597, -0.362, 11.636], [-7.077, -3.766, 11.661], [-7.708, -6.773, 11.695], [-2.397, -5.622, 11.739], [-5.913, -0.068, 12.004], [-4.626, -4.427, 12.211], [-2.312, -2.815, 12.314], [-6.089, -8.752, 12.325], [-4.986, -2.278, 13.263], [-0.829, -0.082, 13.319], [-4.579, -6.602, 13.354], [-8.572, -8.908, 13.386], [-8.387, -4.923, 13.414], [-3.375, -8.883, 13.953], [-7.393, -2.3, 14.046], [-3.417, -0.22, 14.078], [-7.091, -6.827, 14.243], [-3.219, -4.589, 14.308], [-5.948, -4.498, 14.409], [-9.718, -6.802, 14.793], [-5.955, -0.209, 14.755], [-5.825, -8.965, 14.952], [-2.099, -2.301, 15.043], [-8.408, -4.546, 15.827], [-4.644, -2.389, 15.759], [-0.752, -0.191, 15.859], [-8.424, -8.958, 15.849], [-4.609, -6.704, 15.836], [-3.284, -0.282, 16.616], [-3.299, -8.882, 16.531], [-7.174, -6.766, 16.725], [-3.275, -4.501, 16.736], [-7.174, -2.36, 16.597], [-1.996, -2.379, 17.571], [-5.865, -0.205, 17.413], [-5.851, -8.925, 17.5], [-9.717, -6.734, 17.42], [-5.876, -4.547, 17.355], [-8.414, -4.606, 18.356], [-4.578, -2.41, 18.302], [-0.728, -0.218, 18.43], [-8.419, -8.885, 18.39], [-4.577, -6.686, 18.358], [-7.098, -6.754, 19.214], [-3.256, -4.55, 19.218], [-7.125, -2.388, 19.159], [-3.299, -0.208, 19.177], [-3.282, -8.896, 19.109], [-1.963, -2.348, 20.165], [-5.868, -0.178, 19.957], [-5.787, -8.955, 20.048], [-9.654, -6.767, 19.958], [-5.816, -4.548, 19.879], [-8.373, -4.562, 20.849], [-4.546, -2.362, 20.808], [-0.689, -0.213, 20.97], [-8.362, -8.928, 20.91], [-4.528, -6.727, 20.848], [-7.091, -6.768, 21.758], [-3.196, -4.495, 21.733], [-7.124, -2.361, 21.727], [-3.205, -0.252, 21.734], [-3.28, -8.908, 21.655], [-5.774, -8.916, 22.628], [-9.653, -6.753, 22.513], [-5.789, -4.553, 22.405], [-1.912, -2.387, 22.826], [-5.799, -0.187, 22.511], [-8.289, -4.676, 23.31], [-4.553, -2.388, 23.27], [-0.591, -0.134, 23.61], [-8.279, -8.913, 23.499], [-4.51, -6.664, 23.35]]}, "structure_relaxed_in_r2scan": {"lattice_angstrom": [[-7.693, 0.0, 0.0], [-3.846, -10.879, 0.0], [0.988, 2.935, 41.632]], "species": ["Al", "Al", "Al", "Al", "Al", "Cu", "Cu", "Cu", "Cu", "Cu", "Ti", "Ti", "Ti", "Ti", "Ti", "Cu", "Cu", "Cu", "Cu", "Si", "Si", "Si", "Si", "Si", "Si", "Si", "Si", "Ti", "Ti", "Si", "Si", "Si", "Si", "Si", "Si", "Si", "Si", "Si", "Si", "Si", "Si", "Si", "Si", "Si", "Si", "Si", "Si", "Si", "Si", "Si", "Si", "Si", "Si", "Si", "Si", "Si", "Si", "Si", "Si", "Si", "Si", "Si", "Si", "Si", "Si", "Si", "Si", "Si", "Si", "Si", "Si", "Si", "Si", "Si", "Si", "Si", "Si", "Si", "Si", "Si", "Si", "Si", "Si", "Si", "Si", "Si", "Si", "Si", "Si", "Si", "Si", "Si", "Si", "Si", "Si", "Si", "Si", "Si", "Si", "Si", "Si", "Si", "Si", "Si", "Si", "Si", "Si", "Si", "Si", "Si", "Si", "Si", "Si", "Si", "Si", "Si", "Si", "Si", "Si", "Si", "Si", "Si", "Si", "Si", "Si", "Si", "Si", "Si", "Si", "Si", "Ti", "Si", "Ti", "Ti", "Si", "Ti", "Ti", "Cu", "Cu", "Cu", "Cu", "Cu", "Al", "Al", "Al", "Al", "Al", "Cu", "Cu", "Cu", "Cu", "Cu", "Ti", "Ti", "Ti", "Ti", "Ti", "Cu", "Cu", "Cu", "Cu", "Cu", "Al", "Al", "Al", "Al", "Al", "Cu", "Cu", "Cu", "Cu", "Cu", "Ti", "Ti", "Ti", "Ti", "Ti", "Cu", "Cu", "Cu", "Cu", "Cu", "Al", "Al", "Al", "Al", "Al", "Cu", "Cu", "Cu", "Cu", "Cu", "Ti", "Ti", "Ti", "Ti", "Ti", "Cu", "Cu", "Cu", "Cu", "Cu"], "cartesian_positions_angstrom": [[-7.932, -0.904, -17.466], [-4.271, -7.498, -17.397], [-4.256, -3.165, -17.347], [-7.974, -5.37, -17.355], [-8.016, -9.722, -17.352], [-6.713, -7.719, -16.744], [-6.85, -3.14, -16.633], [-10.534, -9.528, -16.604], [-3.237, -1.067, -16.462], [-2.492, -4.651, -16.164], [-9.577, -7.276, -15.812], [-5.382, -5.298, -15.761], [-5.329, -10.124, -15.669], [-5.896, -0.799, -15.4], [-1.124, -2.093, -15.169], [-7.914, -4.77, -14.873], [-3.873, -3.04, -14.797], [-4.478, -7.717, -14.858], [-7.9, -9.342, -14.78], [-7.042, -7.012, -14.643], [-6.246, -3.163, -14.294], [-3.468, -0.706, -14.079], [-10.181, -9.18, -14.057], [-3.579, -5.578, -14.052], [-0.129, -0.135, -13.549], [-1.864, -3.988, -13.492], [-5.791, -9.227, -13.436], [-9.184, -6.715, -13.333], [-6.058, -5.502, -12.914], [-3.804, -1.42, -11.764], [-5.803, -2.791, -11.774], [-3.816, -6.61, -11.666], [-7.688, -1.355, -11.536], [-1.885, -2.753, -11.5], [-9.682, -8.265, -11.521], [-5.685, -8.102, -11.422], [-7.665, -6.826, -11.332], [-3.827, -0.032, -9.78], [-5.761, -4.029, -9.692], [-3.833, -5.389, -9.646], [-7.683, -0.036, -9.594], [-9.611, -9.569, -9.595], [-5.741, -9.544, -9.576], [-1.897, -4.065, -9.568], [-7.67, -5.412, -9.506], [-3.838, -1.326, -7.763], [-5.748, -2.706, -7.726], [-3.844, -6.794, -7.732], [-9.601, -8.143, -7.706], [-5.76, -8.167, -7.669], [-1.926, -2.703, -7.671], [-7.68, -1.372, -7.67], [-7.67, -6.795, -7.63], [-9.611, -9.511, -5.778], [-5.763, -9.528, -5.757], [-5.753, -4.067, -5.788], [-1.93, -4.076, -5.763], [-7.685, -5.42, -5.74], [-3.843, -5.449, -5.784], [-3.846, -0.002, -5.796], [0.011, 0.001, -5.764], [-7.693, -6.8, -3.846], [-3.846, -6.8, -3.846], [-3.846, -1.36, -3.846], [-7.693, -1.36, -3.846], [-5.77, -2.72, -3.846], [-1.923, -2.72, -3.846], [-5.77, -8.159, -3.846], [-9.616, -8.159, -3.846], [-5.77, -4.08, -1.923], [-1.923, -4.08, -1.923], [-5.77, -9.519, -1.923], [-9.616, -9.519, -1.923], [-3.846, 0.0, -1.923], [0.0, 0.0, -1.923], [-3.846, -5.44, -1.923], [-7.693, -5.44, -1.923], [-3.846, -1.36, 0.0], [-7.693, -1.36, 0.0], [-3.846, -6.8, 0.0], [-7.693, -6.8, 0.0], [-5.77, -8.159, 0.0], [-9.616, -8.159, 0.0], [-1.923, -2.72, 0.0], [-5.77, -2.72, 0.0], [-5.77, -9.519, 1.923], [-9.616, -9.519, 1.923], [-1.923, -4.08, 1.923], [-5.77, -4.08, 1.923], [-3.846, -5.44, 1.923], [-7.693, -5.44, 1.923], [0.0, 0.0, 1.923], [-3.846, 0.0, 1.923], [-3.846, -6.8, 3.846], [-7.693, -6.8, 3.846], [-7.693, -1.36, 3.846], [-3.846, -1.36, 3.846], [-1.923, -2.72, 3.846], [-5.77, -2.72, 3.846], [-9.616, -8.159, 3.846], [-5.77, -8.159, 3.846], [-1.929, -4.066, 5.805], [-5.783, -4.098, 5.736], [-9.597, -9.532, 5.765], [-5.772, -9.487, 5.797], [-0.016, 0.011, 5.769], [-3.819, 0.001, 5.764], [-7.709, -5.436, 5.774], [-3.841, -5.429, 5.745], [-3.821, -6.799, 7.64], [-5.818, -2.715, 7.612], [-3.884, -1.4, 7.655], [-9.578, -8.12, 7.653], [-7.735, -1.361, 7.681], [-7.644, -6.746, 7.736], [-5.753, -8.144, 7.748], [-1.951, -2.758, 7.791], [-3.973, -10.83, 9.556], [-9.679, -9.526, 9.521], [-3.839, -5.49, 9.563], [-3.948, -0.048, 9.577], [-5.538, -3.878, 9.607], [-7.634, -5.399, 9.701], [-5.869, -9.403, 9.784], [-1.873, -3.9, 9.904], [-4.48, -2.098, 10.971], [-4.257, -7.302, 11.183], [-8.0, -1.453, 11.397], [-9.708, -8.228, 11.476], [-2.556, -0.381, 11.636], [-7.108, -3.828, 11.676], [-7.707, -6.785, 11.688], [-2.407, -5.644, 11.75], [-5.906, -0.07, 11.925], [-4.605, -4.395, 12.261], [-2.333, -2.804, 12.346], [-6.052, -8.766, 12.289], [-5.039, -2.239, 13.252], [-0.814, -0.112, 13.343], [-4.588, -6.56, 13.35], [-8.577, -8.949, 13.371], [-8.425, -4.888, 13.436], [-3.384, -8.899, 13.966], [-7.421, -2.341, 14.082], [-3.429, -0.222, 14.069], [-7.105, -6.833, 14.232], [-3.201, -4.617, 14.335], [-5.949, -4.506, 14.444], [-9.723, -6.834, 14.79], [-5.983, -0.226, 14.701], [-5.832, -9.004, 14.93], [-2.119, -2.309, 15.034], [-8.433, -4.562, 15.844], [-4.647, -2.404, 15.75], [-0.787, -0.22, 15.885], [-8.424, -8.972, 15.845], [-4.63, -6.751, 15.822], [-3.31, -0.317, 16.613], [-3.298, -8.905, 16.525], [-7.203, -6.766, 16.704], [-3.328, -4.537, 16.75], [-7.184, -2.372, 16.618], [-2.004, -2.4, 17.578], [-5.874, -0.224, 17.402], [-5.858, -8.936, 17.501], [-9.729, -6.744, 17.418], [-5.889, -4.558, 17.346], [-8.405, -4.612, 18.38], [-4.566, -2.392, 18.305], [-0.716, -0.237, 18.448], [-8.42, -8.895, 18.396], [-4.564, -6.677, 18.359], [-7.098, -6.766, 19.197], [-3.26, -4.548, 19.227], [-7.108, -2.405, 19.185], [-3.283, -0.204, 19.182], [-3.283, -8.911, 19.116], [-1.956, -2.351, 20.159], [-5.863, -0.188, 19.954], [-5.791, -8.957, 20.061], [-9.665, -6.772, 19.955], [-5.81, -4.582, 19.878], [-8.369, -4.565, 20.872], [-4.529, -2.358, 20.828], [-0.685, -0.219, 20.985], [-8.348, -8.931, 20.925], [-4.524, -6.74, 20.862], [-7.069, -6.776, 21.771], [-3.184, -4.504, 21.742], [-7.102, -2.335, 21.758], [-3.18, -0.243, 21.76], [-3.267, -8.91, 21.658], [-5.74, -8.922, 22.64], [-9.645, -6.763, 22.521], [-5.779, -4.539, 22.415], [-1.904, -2.408, 22.824], [-5.785, -0.163, 22.512], [-8.262, -4.715, 23.339], [-4.553, -2.351, 23.309], [-0.578, -0.157, 23.635], [-8.256, -8.909, 23.534], [-4.519, -6.651, 23.374]]}}, {"contact_face": "(110)", "contact_strains_percent": [5.0, 5.0], "area_angstrom2": 83.7, "formula": "Al21Cu42Si104Ti23", "electron_barrier_eV": 0.37, "hole_barrier_eV": 0.75, "interface_energy_J_per_m2": 0.89, "rough_electron_barriers_at_the_semiconductors_upper_and_lower_faces_from_the_field_in_its_middle_eV": [0.24, 0.5], "k_mesh": [4, 4, 1], "largest_force_eV_per_angstrom": 0.114, "relaxation_settled": true, "thickest_mixed_layer_angstrom": 0.2, "contact_atoms": 86, "contact_atoms_over_3.6_angstrom_from_the_semiconductors": 60, "structure_from_the_learned_potential": {"lattice_angstrom": [[7.693, 0.0, 0.0], [0.0, 10.879, 0.0], [2.213, -3.591, 39.529]], "species": ["Ti", "Ti", "Ti", "Cu", "Al", "Cu", "Cu", "Cu", "Al", "Al", "Cu", "Cu", "Al", "Al", "Cu", "Cu", "Cu", "Cu", "Cu", "Cu", "Al", "Ti", "Ti", "Ti", "Si", "Si", "Si", "Si", "Si", "Si", "Si", "Si", "Si", "Si", "Si", "Si", "Si", "Si", "Si", "Si", "Si", "Si", "Si", "Si", "Si", "Si", "Si", "Si", "Si", "Si", "Si", "Si", "Si", "Si", "Si", "Si", "Si", "Si", "Si", "Si", "Si", "Si", "Si", "Si", "Si", "Si", "Si", "Si", "Si", "Si", "Si", "Si", "Si", "Si", "Si", "Si", "Si", "Si", "Si", "Si", "Si", "Si", "Si", "Si", "Si", "Si", "Si", "Si", "Si", "Si", "Si", "Si", "Si", "Si", "Si", "Si", "Si", "Si", "Si", "Si", "Si", "Si", "Si", "Si", "Si", "Si", "Si", "Si", "Si", "Si", "Si", "Si", "Si", "Si", "Si", "Si", "Si", "Si", "Si", "Si", "Si", "Si", "Ti", "Si", "Ti", "Si", "Si", "Si", "Si", "Si", "Ti", "Ti", "Al", "Cu", "Cu", "Cu", "Cu", "Ti", "Cu", "Al", "Cu", "Al", "Cu", "Al", "Al", "Al", "Cu", "Cu", "Cu", "Cu", "Cu", "Ti", "Ti", "Ti", "Ti", "Ti", "Ti", "Cu", "Cu", "Cu", "Al", "Al", "Al", "Cu", "Cu", "Cu", "Ti", "Ti", "Ti", "Cu", "Cu", "Cu", "Al", "Al", "Al", "Cu", "Cu", "Cu", "Ti", "Ti", "Ti", "Cu", "Cu", "Cu", "Al", "Al", "Al", "Cu", "Cu", "Cu"], "cartesian_positions_angstrom": [[3.561, 2.502, -15.783], [6.087, 9.774, -15.778], [0.976, 6.137, -15.746], [3.634, 5.306, -15.66], [0.98, 0.698, -15.585], [6.012, 6.969, -15.657], [0.99, 3.412, -15.614], [0.966, 8.864, -15.615], [6.131, 4.306, -15.56], [3.517, 7.971, -15.559], [6.126, 1.572, -15.584], [3.524, 10.7, -15.582], [2.334, 4.403, -13.73], [7.316, 7.868, -13.729], [4.91, 8.964, -13.696], [4.737, 3.31, -13.701], [2.337, 1.701, -13.683], [7.315, 10.568, -13.679], [7.554, 5.277, -13.641], [2.096, 6.986, -13.643], [4.828, 0.699, -13.538], [7.473, 2.529, -13.51], [2.174, 9.741, -13.505], [4.821, 6.136, -13.472], [1.832, 2.681, -11.588], [0.12, 9.58, -11.587], [5.84, 8.107, -11.583], [3.804, 4.154, -11.583], [2.069, 8.11, -11.567], [7.575, 4.15, -11.567], [5.668, 2.603, -11.562], [3.974, 9.656, -11.56], [1.927, 1.369, -9.624], [7.69, 5.45, -9.623], [1.942, 6.805, -9.625], [5.776, 6.806, -9.625], [0.014, 10.885, -9.621], [3.859, 5.451, -9.623], [5.776, 1.349, -9.586], [3.859, 0.028, -9.585], [1.935, 2.726, -7.697], [1.92, 8.164, -7.691], [5.772, 8.168, -7.697], [7.695, 9.524, -7.698], [0.016, 4.086, -7.692], [5.784, 2.733, -7.687], [3.857, 4.084, -7.697], [3.845, 9.517, -7.69], [5.772, 6.803, -5.773], [5.775, 1.361, -5.77], [1.927, 6.798, -5.77], [1.927, 1.363, -5.772], [0.004, 0.002, -5.77], [0.002, 5.446, -5.767], [3.848, 0.003, -5.768], [3.851, 5.443, -5.77], [0.0, 9.519, -3.846], [0.0, 4.08, -3.846], [3.846, 9.519, -3.846], [3.846, 4.08, -3.846], [1.923, 2.72, -3.846], [1.923, 8.159, -3.846], [5.77, 2.72, -3.846], [5.77, 8.159, -3.846], [1.923, 1.36, -1.923], [1.923, 6.8, -1.923], [5.77, 1.36, -1.923], [5.77, 6.8, -1.923], [3.846, 5.44, -1.923], [3.846, 0.0, -1.923], [0.0, 5.44, -1.923], [0.0, 0.0, -1.923], [3.846, 4.08, 0.0], [3.846, 9.519, 0.0], [0.0, 4.08, 0.0], [0.0, 9.519, 0.0], [5.77, 8.159, 0.0], [5.77, 2.72, 0.0], [1.923, 8.159, 0.0], [1.923, 2.72, 0.0], [5.77, 6.8, 1.923], [5.77, 1.36, 1.923], [1.923, 6.8, 1.923], [1.923, 1.36, 1.923], [0.0, 0.0, 1.923], [0.0, 5.44, 1.923], [3.846, 0.0, 1.923], [3.846, 5.44, 1.923], [0.0, 9.519, 3.846], [0.0, 4.08, 3.846], [3.846, 9.519, 3.846], [3.846, 4.08, 3.846], [1.923, 2.72, 3.846], [1.923, 8.159, 3.846], [5.77, 2.72, 3.846], [5.77, 8.159, 3.846], [1.92, 1.358, 5.767], [1.926, 6.802, 5.782], [5.768, 1.355, 5.772], [5.758, 6.798, 5.768], [3.841, 5.435, 5.762], [3.842, -0.002, 5.772], [-0.006, 5.459, 5.763], [-0.002, 0.01, 5.755], [-0.007, 9.476, 7.637], [3.842, 4.051, 7.663], [-0.01, 4.072, 7.668], [3.839, 9.519, 7.702], [1.905, 2.72, 7.691], [5.754, 8.156, 7.696], [5.766, 2.713, 7.701], [1.929, 8.151, 7.728], [3.859, 5.424, 9.546], [7.656, 10.784, 9.555], [3.811, 10.898, 9.604], [1.885, 1.362, 9.609], [-0.018, 5.396, 9.608], [5.736, 1.359, 9.631], [5.755, 6.826, 9.637], [1.964, 6.808, 9.674], [3.793, 4.311, 11.59], [1.965, 2.76, 11.589], [7.668, 1.209, 11.621], [5.548, 2.685, 11.63], [0.1, 6.948, 11.63], [3.777, 9.785, 11.646], [7.598, 9.482, 11.644], [7.611, 4.119, 11.631], [5.356, 7.989, 11.72], [2.765, 7.608, 11.837], [1.818, 9.65, 13.428], [4.457, 6.193, 13.526], [4.504, 0.727, 13.639], [7.249, 5.325, 13.677], [1.975, 1.677, 13.686], [4.414, 3.36, 13.758], [6.975, 10.643, 13.749], [7.016, 2.591, 13.782], [1.769, 6.934, 13.814], [1.966, 4.393, 13.829], [4.574, 9.048, 13.851], [6.951, 8.026, 13.937], [3.121, 10.689, 15.598], [5.761, 4.399, 15.66], [0.645, 0.75, 15.669], [3.146, 8.022, 15.68], [3.23, 5.373, 15.734], [0.669, 8.995, 15.743], [5.713, 1.606, 15.764], [5.606, 7.075, 15.796], [0.671, 3.485, 15.78], [3.191, 2.529, 15.814], [0.573, 6.197, 15.854], [5.756, 9.829, 15.892], [1.941, 9.828, 17.797], [4.458, 6.147, 17.844], [7.027, 2.542, 17.778], [7.145, 10.759, 17.801], [1.966, 7.145, 17.797], [4.543, 3.483, 17.771], [4.427, 0.711, 17.759], [7.038, 7.998, 17.773], [1.939, 4.398, 17.764], [1.834, 1.628, 17.792], [4.411, 8.794, 17.799], [6.961, 5.204, 17.801], [5.759, 9.805, 19.812], [0.611, 6.185, 19.825], [3.193, 2.551, 19.821], [3.24, 10.743, 19.846], [5.792, 7.125, 19.834], [0.684, 3.506, 19.782], [0.641, 0.744, 19.811], [3.183, 7.99, 19.82], [5.742, 4.354, 19.809], [5.692, 1.594, 19.789], [0.593, 8.876, 19.82], [3.121, 5.232, 19.856], [1.904, 9.798, 21.861], [4.476, 6.179, 21.858], [7.036, 2.55, 21.773], [7.125, 10.78, 21.832], [1.991, 7.13, 21.835], [4.547, 3.515, 21.846], [4.488, 0.748, 21.874], [7.04, 7.993, 21.865], [1.887, 4.346, 21.878], [1.833, 1.58, 21.845], [4.391, 8.844, 21.828], [6.945, 5.196, 21.838]]}, "structure_relaxed_in_r2scan": {"lattice_angstrom": [[7.693, 0.0, 0.0], [0.0, 10.879, 0.0], [2.209, -3.584, 39.58]], "species": ["Ti", "Ti", "Ti", "Cu", "Al", "Cu", "Cu", "Cu", "Al", "Al", "Cu", "Cu", "Al", "Al", "Cu", "Cu", "Cu", "Cu", "Cu", "Cu", "Al", "Ti", "Ti", "Ti", "Si", "Si", "Si", "Si", "Si", "Si", "Si", "Si", "Si", "Si", "Si", "Si", "Si", "Si", "Si", "Si", "Si", "Si", "Si", "Si", "Si", "Si", "Si", "Si", "Si", "Si", "Si", "Si", "Si", "Si", "Si", "Si", "Si", "Si", "Si", "Si", "Si", "Si", "Si", "Si", "Si", "Si", "Si", "Si", "Si", "Si", "Si", "Si", "Si", "Si", "Si", "Si", "Si", "Si", "Si", "Si", "Si", "Si", "Si", "Si", "Si", "Si", "Si", "Si", "Si", "Si", "Si", "Si", "Si", "Si", "Si", "Si", "Si", "Si", "Si", "Si", "Si", "Si", "Si", "Si", "Si", "Si", "Si", "Si", "Si", "Si", "Si", "Si", "Si", "Si", "Si", "Si", "Si", "Si", "Si", "Si", "Si", "Si", "Ti", "Si", "Ti", "Si", "Si", "Si", "Si", "Si", "Ti", "Ti", "Al", "Cu", "Cu", "Cu", "Cu", "Ti", "Cu", "Al", "Cu", "Al", "Cu", "Al", "Al", "Al", "Cu", "Cu", "Cu", "Cu", "Cu", "Ti", "Ti", "Ti", "Ti", "Ti", "Ti", "Cu", "Cu", "Cu", "Al", "Al", "Al", "Cu", "Cu", "Cu", "Ti", "Ti", "Ti", "Cu", "Cu", "Cu", "Al", "Al", "Al", "Cu", "Cu", "Cu", "Ti", "Ti", "Ti", "Cu", "Cu", "Cu", "Al", "Al", "Al", "Cu", "Cu", "Cu"], "cartesian_positions_angstrom": [[3.568, 2.484, -15.782], [6.079, 9.78, -15.784], [0.978, 6.133, -15.742], [3.657, 5.263, -15.678], [0.978, 0.692, -15.591], [5.992, 6.998, -15.678], [0.97, 3.403, -15.623], [0.983, 8.861, -15.622], [6.141, 4.304, -15.569], [3.507, 7.963, -15.565], [6.153, 1.582, -15.59], [3.496, 10.687, -15.593], [2.334, 4.392, -13.762], [7.311, 7.872, -13.76], [4.904, 8.982, -13.706], [4.746, 3.298, -13.71], [2.344, 1.708, -13.681], [7.303, 10.552, -13.683], [7.568, 5.251, -13.634], [2.074, 7.012, -13.636], [4.825, 0.698, -13.586], [7.48, 2.492, -13.505], [2.17, 9.774, -13.504], [4.817, 6.139, -13.492], [1.841, 2.718, -11.593], [0.106, 9.539, -11.594], [5.819, 8.051, -11.598], [3.817, 4.201, -11.598], [2.062, 8.11, -11.538], [7.578, 4.145, -11.538], [5.679, 2.666, -11.544], [3.96, 9.586, -11.541], [1.931, 1.371, -9.651], [7.691, 5.45, -9.608], [1.942, 6.801, -9.61], [5.774, 6.805, -9.607], [0.008, 10.879, -9.649], [3.86, 5.447, -9.608], [5.77, 1.355, -9.608], [3.862, 0.017, -9.606], [1.934, 2.708, -7.705], [1.918, 8.169, -7.693], [5.775, 8.174, -7.695], [7.694, 9.54, -7.705], [0.017, 4.078, -7.693], [5.783, 2.725, -7.695], [3.853, 4.074, -7.696], [3.844, 9.523, -7.696], [5.773, 6.804, -5.775], [5.775, 1.362, -5.772], [1.926, 6.801, -5.772], [1.926, 1.362, -5.772], [0.005, 0.003, -5.77], [0.004, 5.442, -5.771], [3.848, 0.001, -5.771], [3.85, 5.439, -5.774], [0.0, 9.519, -3.846], [0.0, 4.08, -3.846], [3.846, 9.519, -3.846], [3.846, 4.08, -3.846], [1.923, 2.72, -3.846], [1.923, 8.159, -3.846], [5.77, 2.72, -3.846], [5.77, 8.159, -3.846], [1.923, 1.36, -1.923], [1.923, 6.8, -1.923], [5.77, 1.36, -1.923], [5.77, 6.8, -1.923], [3.846, 5.44, -1.923], [3.846, 0.0, -1.923], [0.0, 5.44, -1.923], [0.0, 0.0, -1.923], [3.846, 4.08, 0.0], [3.846, 9.519, 0.0], [0.0, 4.08, 0.0], [0.0, 9.519, 0.0], [5.77, 8.159, 0.0], [5.77, 2.72, 0.0], [1.923, 8.159, 0.0], [1.923, 2.72, 0.0], [5.77, 6.8, 1.923], [5.77, 1.36, 1.923], [1.923, 6.8, 1.923], [1.923, 1.36, 1.923], [0.0, 0.0, 1.923], [0.0, 5.44, 1.923], [3.846, 0.0, 1.923], [3.846, 5.44, 1.923], [0.0, 9.519, 3.846], [0.0, 4.08, 3.846], [3.846, 9.519, 3.846], [3.846, 4.08, 3.846], [1.923, 2.72, 3.846], [1.923, 8.159, 3.846], [5.77, 2.72, 3.846], [5.77, 8.159, 3.846], [1.922, 1.36, 5.766], [1.933, 6.808, 5.784], [5.773, 1.36, 5.777], [5.76, 6.8, 5.769], [3.845, 5.434, 5.762], [3.847, -0.001, 5.775], [0.002, 5.461, 5.761], [0.002, 0.004, 5.76], [-0.007, 9.478, 7.644], [3.846, 4.058, 7.666], [-0.002, 4.075, 7.66], [3.852, 9.526, 7.704], [1.913, 2.719, 7.685], [5.761, 8.146, 7.7], [5.775, 2.716, 7.707], [1.938, 8.158, 7.725], [3.85, 5.427, 9.551], [7.708, 10.783, 9.556], [3.848, 10.9, 9.609], [1.917, 1.35, 9.576], [-0.009, 5.4, 9.593], [5.769, 1.366, 9.632], [5.749, 6.818, 9.629], [1.961, 6.833, 9.671], [3.782, 4.287, 11.586], [1.909, 2.793, 11.514], [7.691, 1.169, 11.65], [5.585, 2.73, 11.602], [0.084, 6.978, 11.634], [3.791, 9.76, 11.645], [7.661, 9.476, 11.65], [7.58, 4.127, 11.611], [5.362, 7.964, 11.725], [2.769, 7.594, 11.831], [1.836, 9.668, 13.437], [4.448, 6.215, 13.526], [4.488, 0.718, 13.7], [7.261, 5.319, 13.672], [2.006, 1.707, 13.641], [4.389, 3.377, 13.74], [6.933, 10.616, 13.743], [7.002, 2.586, 13.792], [1.754, 6.929, 13.798], [1.953, 4.385, 13.846], [4.576, 9.037, 13.847], [6.952, 8.015, 13.953], [3.102, 10.664, 15.621], [5.759, 4.399, 15.665], [0.643, 0.746, 15.661], [3.137, 8.007, 15.689], [3.242, 5.358, 15.734], [0.693, 9.001, 15.742], [5.728, 1.581, 15.77], [5.593, 7.075, 15.801], [0.671, 3.484, 15.785], [3.204, 2.515, 15.804], [0.573, 6.196, 15.856], [5.756, 9.815, 15.894], [1.933, 9.824, 17.825], [4.46, 6.154, 17.848], [7.014, 2.535, 17.776], [7.144, 10.756, 17.813], [1.955, 7.155, 17.808], [4.525, 3.507, 17.783], [4.423, 0.705, 17.779], [7.039, 7.996, 17.788], [1.933, 4.391, 17.776], [1.833, 1.609, 17.789], [4.408, 8.783, 17.803], [6.963, 5.193, 17.811], [5.755, 9.81, 19.846], [0.608, 6.171, 19.862], [3.189, 2.548, 19.835], [3.234, 10.76, 19.868], [5.79, 7.141, 19.848], [0.675, 3.508, 19.802], [0.636, 0.744, 19.828], [3.182, 7.989, 19.839], [5.738, 4.352, 19.83], [5.694, 1.588, 19.813], [0.587, 8.848, 19.838], [3.125, 5.215, 19.864], [1.896, 9.798, 21.883], [4.477, 6.174, 21.884], [7.034, 2.547, 21.82], [7.124, 10.796, 21.868], [1.987, 7.15, 21.863], [4.543, 3.519, 21.879], [4.48, 0.743, 21.904], [7.035, 7.995, 21.895], [1.892, 4.35, 21.904], [1.834, 1.574, 21.877], [4.388, 8.823, 21.862], [6.937, 5.178, 21.875]]}}], "notes_on_the_results": {"notes": ["the chemical potentials given are in the middle of the range that the two crystals allow; the search could add or remove atoms at those, as if from a reservoir, and the interface energy includes what that gained; had the two crystals been their only source, with pure elements left over, the same cells would give about 1.3 J/m², or less if those elements reacted in turn", "in 1 of its 3 cells the two crystals have mixed, so the interface isn't abrupt: the barrier there is that of the mixed layer found, and not of the contact's own crystal and face, and the interface energy includes the heat of that reaction, as far as this thin cell and short search let it go"]}, "run_times": ["structure search with the learned potential PET-MAD, 3 runs (190 to 242 atoms): 732 to 1,277 s each on 16 vCPUs (AMD EPYC).", "r²SCAN relaxation in our DFT code, 3 runs (190 to 242 atoms): 135 to 501 s each on 16 vCPUs (AMD EPYC, Intel Xeon).", "r²SCAN single point in our DFT code (242 atoms): 298 s on 60 vCPUs (AMD EPYC).", "r²SCAN single point in our DFT code (202 atoms): 352 s on 60 vCPUs (Intel Xeon).", "r²SCAN single point in our DFT code (190 atoms): 262 s on 16 vCPUs (AMD EPYC)."]}